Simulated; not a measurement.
{"formula": "Sc3Se4", "space_group": "C2/m", "property": "phonon-limited electrical resistivity", "method": {"name": "Harmonic phonons and their coupling to the electrons by linear response in r²SCAN, without spin–orbit coupling, and then the Boltzmann equation, whose result our own script scales to the converged plasma energy", "program": "dft", "known_error": "In our tests it gave 0.35 to 1.6 times the measured resistivities of 37 compounds, and typically 0.85 times."}, "notes": ["The mesh of phonons stands for a supercell 12 Å wide. The electrons' smearing of 0.4 eV, with which the phonons were calculated, can hide a weak charge-density wave. For the sums over the Fermi surface, the phonons and their coupling were interpolated onto a much denser mesh.", "The resistivity that is given without an axis is the inverse of the conductivity's mean over directions, the mean free path is a mean too, and the plasma energy a root mean square.", "In our tests on 20 superconductors, λ in r²SCAN was typically 1.5 times the value inferred from experiment."], "caution": "Some of these results are doubtful; see the notes after them.", "structure": {"cell": {"a": 12.784, "b": 3.842, "c": 6.662, "beta": 101.11}, "sites": [["Sc", "2a", 0, 0, 0], ["Sc", "4i", 0.2483, 0, 0.7438], ["Se", "4i", 0.1271, 0, 0.3695], ["Se", "4i", 0.3759, 0, 0.1259]], "relaxed_in": "r²SCAN", "starting_structure": "a guess, made by putting other elements into another crystal's structure, and relaxing or resizing it with learned potentials"}, "values": {"resistivity_300K_microohm_cm": 37, "principal_resistivity_300K_microohm_cm": [32, 36, 47], "directions_of_principal_resistivity": ["along b", "at 40° to c", "at 29° to a"], "resistivity_rise_300K_percent_per_K": 0.37, "resistivity_77K_microohm_cm": 5.1, "resistivity_of_8nm_wire_along_best_of_three_axes_300K_microohm_cm": 55, "current_weighted_mean_free_path_300K_nm": 7.5, "drude_lifetime_300K_fs": 14, "electronic_thermal_conductivity_by_wiedemann_franz_300K_W_per_m_K": 20, "plasma_energy_eV": 3.1, "principal_plasma_energy_eV": [2.6, 3.0, 3.5], "directions_of_principal_plasma_energy": ["at 30° to a", "at 42° to c", "along b"], "root_mean_square_fermi_speed_1e6_m_per_s": 0.49, "states_of_both_spins_at_fermi_level_per_eV_per_atom": 0.35, "electron_phonon_coupling_lambda": 0.27, "transport_electron_phonon_coupling": 0.32, "phonon_energy_below_which_half_of_the_transport_coupling_lies_meV": 21, "phonon_energy_below_which_half_of_the_resistivity_at_77K_lies_meV": 16}, "ground_state": {"method": "r²SCAN", "program": "dft", "energy_above_hull_meV_per_atom": 0, "magnetic_order": "none"}, "notes_on_the_results": {"notes": ["In μΩ cm, the resistivity is 1207 times the transport coupling, λ_tr, over the square of the plasma energy in eV, times 0.94 for how fully 300 K excites the phonons, and times 0.95 for the rest: the current favours the states that scatter least, and the bands change within kT of the Fermi level. The rise with temperature and the value at 77 K are by Ziman's formula, which at 77 K lay 10 to 80% above the full Boltzmann equation in our tests.", "The wire is a square one along b, the best of three directions at right angles, whose walls scatter every electron diffusely. Wires in other directions may differ: in our two tests on cubic metals, they gave up to 7% more in NiAl, and about twice as much in ReO₃.", "The mean free path isn't scaled to the converged plasma energy, and its convergence with the mesh for the Fermi surface wasn't checked. With an eighth of the points on the mesh for the Fermi surface, the resistivity comes out 2% lower, and changes by up to 3% along single directions, and the wire's differs by 2%. The full mesh's density of states is within 3% of the converged one. The phonons' own mesh wasn't refined. The phonons were calculated directly at none of the wavevectors that would double the primitive cell, so an instability there could be missed."]}, "run_times": {"this_property": ["r²SCAN single point (7 atoms, 72 k-points): 8 s on 4 vCPUs (Intel Xeon).", "r²SCAN single point (7 atoms, 640 k-points): 15 s on 16 vCPUs (Intel Xeon).", "r²SCAN relaxation (7 atoms, 240 k-points, 2 steps): 8 s on 16 vCPUs (Intel Xeon).", "r²SCAN DFPT electron–phonon coupling with its ground state, Boltzmann resistivity and Eliashberg equations (7 atoms, 243 k-points, 9-point q-mesh, 4,608-point fine k- and q-mesh): 22 min on 60 vCPUs (AMD EPYC).", "Together these used 22 vCPU-hours."]}}